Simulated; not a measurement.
{"formula": "GaSe", "space_group": "R3m", "property": "one free layer's structure and bands, and the energy to peel it off the crystal", "method": {"name": "r²SCAN+rVV10, with HSE06 for the gap that is marked so", "program": "dft", "known_error": "In our tests its exfoliation energies lay within the wide scatter of measurements for three crystals and 35% under the one measurement for a fourth, the gaps of 11 monolayers were on average a fifth narrower than tunnelling spectra give on a substrate (which itself narrows them), and the ionisation energies of three dichalcogenides were within 0.15 eV of the usual values on a substrate, so that with the narrow gaps their affinities came out 0.4 to 0.6 eV too large, while wide-gap BN's ionisation energy was 1.5 eV too small. Those tests were all without HSE06."}, "notes": ["The layer's values leave out spin–orbit coupling.", "The shortest contact between the crystal's layers is Se–Se.", "The layer was relaxed with about 14 Å of vacuum between its images, keeping its symmetry, and wasn't tested for distortions or unstable vibrations. Its cell is converged to about 0.3% by its stress, with any steps made between relaxations in fixed cells.", "The space group and the ground state are the bulk crystal's, as are the sizes of the errors in the later notes, though their warnings about the method hold for the layer too.", "The remaining notes are on the crystal's structure and ground state.", "The gap in r²SCAN+rVV10 is typically 20 to 30% too narrow, by our tests."], "caution": "Some of these results are doubtful; see the notes after them.", "structure": {"free_layer": {"layer_group_in_its_standard_setting": "p-6m2", "cell": {"a": 3.755, "b": 3.755, "gamma": 120.0}, "columns": ["element", "x", "y", "height_Å"], "atoms": [["Ga", 0.6667, 0.3333, -1.216], ["Ga", 0.6667, 0.3333, 1.216], ["Se", 0.0, 0.0, -2.373], ["Se", 0.0, 0.0, 2.373]], "relaxed_in": "r²SCAN+rVV10"}, "bulk_crystal": {"cell": {"a": 3.755, "c": 24.095}, "sites": [["Ga", "3a", 0, 0, 0], ["Ga", "3a", 0, 0, 0.1009], ["Se", "3a", 0, 0, 0.2853], ["Se", "3a", 0, 0, 0.4823]], "relaxed_in": "r²SCAN+rVV10", "starting_structure": "a calculated one from the Materials Project"}}, "values": {"exfoliation_energy_meV_per_Å2": 15.0, "exfoliation_energy_meV_per_atom": 46, "layer_band_gap_eV": 2.54, "layer_gap_is_direct": null, "layer_least_direct_gap_eV": 2.64, "layer_least_direct_gap_at": "Γ", "layer_band_gap_hse06_eV": 2.97, "layer_ionisation_energy_eV": 6.07, "layer_electron_affinity_eV": 3.52, "layer_magnetic_order": "none", "layer_thickness_between_outermost_nuclei_Å": 4.75, "layer_strain_when_freed_percent": 0.0, "layer_spacing_in_the_crystal_Å": 8.03, "shortest_contact_between_layers_Å": 3.94}, "ground_state": {"method": "r²SCAN+rVV10", "program": "dft", "energy_above_hull_meV_per_atom": 0, "magnetic_order": "none"}, "notes_on_the_results": {"notes": ["The layer's gap comes out indirect, with its valence top at a point 0.2 of the way from Γ to K and its conduction bottom at Γ, but by under 0.1 eV, too little for the method to settle.", "In HSE06, by the DFT code, at the same positions and without spin–orbit coupling, the layer's gap is 2.97 eV, direct or nearly so. The crystal's gap in HSE06 is 1.85 eV."]}, "run_times": {"this_property": ["r²SCAN+rVV10 single point, 4 runs (4 atoms): from 10 s to 18 s (both of those: 36 k-points, cell with vacuum) on 4 vCPUs, summing to 56 s.", "r²SCAN+rVV10 relaxation in a fixed cell, 2 runs (4 atoms, 36 k-points, cell with vacuum): 14 s (2 steps) and 19 s (3 steps) on 4 vCPUs (AMD EPYC).", "r²SCAN+rVV10 single point with band energies, 3 runs (4 atoms, 36 k-points, cell with vacuum): from 10 s (bands at 22 k-points) to 22 s (bands at 57 k-points) on 4 vCPUs (AMD EPYC), summing to 48 s.", "HSE06 single point with band energies, 2 runs (4 atoms): 25 s (196 k-points, bands at 3 k-points) and 32 s (72 k-points, bands at 1 k-point, cell with vacuum) on 16 vCPUs (AMD EPYC).", "Together these used 24 vCPU-minutes."]}}